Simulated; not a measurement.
{"formula": "AgNbBr6", "space_group": "R-3", "property": "Bader charges", "method": {"name": "r²SCAN+rVV10, with Bader's analysis of the density", "program": "our DFT code", "known_error": "In our tests on over 100 crystals, our DFT code's and VASP's mean charges of an element differed by 0.01 e in the median, and by about 0.3 e at most, in perchlorates, where our DFT code's match a calculation with all the electrons."}, "notes": ["A Bader charge is not an oxidation state: in a salt it's usually smaller, and in an alloy it also counts how the atoms share the space.", "Our own script averages the atoms' charges, and gives any maximum of the density on a bond between two like atoms of a non-metal or metalloid to those atoms.", "The remaining notes are on the crystal's structure and ground state.", "r²SCAN+rVV10 puts Cu's and Ag's filled d levels too high, so such a compound's gap is typically 1 to 2 eV too narrow, and can close."], "structure": {"cell": {"a": 6.553, "c": 18.089}, "sites": [["Ag", "3a", 0, 0, 0], ["Nb", "3b", 0, 0, 0.5], ["Br", "18f", 0.0188, 0.3257, 0.4201]], "relaxed_in": "r²SCAN+rVV10", "starting_structure": "a calculated one from the Alexandria database"}, "values": {"mean_charges_e": {"Ag": 0.59, "Nb": 2.13, "Br": -0.45}, "mean_basin_volumes_Å3": {"Ag": 19.4, "Nb": 12.3, "Br": 32.1}}, "ground_state": {"method": "r²SCAN+rVV10", "program": "our DFT code", "energy_above_hull_meV_per_atom": 16, "magnetic_order": "none"}, "run_times": {"this_property": ["Our DFT code, r²SCAN+rVV10 single point with Bader charges (8 atoms, 200 k-points): 14 s on 4 vCPUs (AMD EPYC)."]}}